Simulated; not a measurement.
{"formula": "K2CaThO4", "space_group": "P2/m", "property": "refractive index and optical absorption", "method": {"name": "r²SCAN by independent particles, moved to HSE06's gap, without excitons, local fields, phonons or spin–orbit coupling", "program": "dft", "known_error": "In our tests on 54 crystals with direct gaps over 1.2 eV, it missed the refractive index measured below the gap by 3% on average, while Abbe numbers were about a quarter too high, and absorption near the edge was often only half the measured."}, "notes": ["The remaining notes are on the crystal's structure and ground state.", "The gap in r²SCAN is typically 20 to 30% too narrow, by our tests.", "With spin–orbit coupling a gap in r²SCAN is usually too narrow, so it needn't be nearer the real one than the gap without."], "caution": "Some of these results are doubtful; see the notes after them.", "values": {"refractive_index_at_long_wavelengths": 1.79, "electronic_permittivity": 3.2, "refractive_index_at_589_nm": 1.82, "refractive_index_at_589_nm_by_polarisation": {"at 35° from c": 1.77, "along b": 1.83, "at 17° from a": 1.85}, "birefringence_at_long_wavelengths": 0.074, "birefringence_at_589_nm": 0.079, "abbe_number": 42, "onset_of_direct_absorption_at_1_per_μm_eV": 5.37, "onset_above_band_gap_eV": 0.4, "onset_of_direct_absorption_at_10_per_μm_eV": 6.22, "direct_absorption_at_589_nm_per_μm": 0, "efficiency_of_an_ideal_solar_cell_0.5_μm_thick_by_direct_absorption_percent": 0.0}, "structure": {"cell": {"a": 6.128, "b": 3.638, "c": 6.533, "beta": 108.14}, "sites": [["K", "1a", 0, 0, 0], ["K", "1e", 0.5, 0.5, 0], ["Ca", "1f", 0, 0.5, 0.5], ["Th", "1g", 0.5, 0, 0.5], ["O", "2m", 0.2442, 0, 0.6888], ["O", "2n", 0.2798, 0.5, 0.3077]], "relaxed_in": "r²SCAN", "starting_structure": "a calculated one from the Alexandria database"}, "ground_state": {"method": "r²SCAN", "program": "dft", "energy_above_hull_meV_per_atom": 22, "magnetic_order": "none"}, "notes_on_the_results": {"notes": ["Every transition is moved up by 0.92 eV, which makes the least direct gap 5.07 eV, as in HSE06. The band gap in HSE06 is 4.96 eV, and without phonons nothing is absorbed between the two.", "The transition across r²SCAN's least direct gap, at Γ, is weak: its Kane energy 2|p|²/m is 0.26 eV, as a mean over polarisations. The first transition at that point whose mean Kane energy is 1 eV or more lies 0.91 eV higher.", "Some polarisation reaches 1 per μm at 5.23 eV, and at 5.53 eV all of them do, a spread of 0.30 eV. The first polarisation lies at 7° from a and the last along b, 90° apart.", "Up to 12 eV, the mean ε₂, smoothed by 0.1 eV, has peaks of 4.4 at 8.6 eV and 4.1 at 10.7 eV.", "Spin–orbit coupling, which is left out, narrows the least direct gap by 0.10 eV, and may move the onsets by as much.", "The onsets share the error of HSE06's gap. In our tests on crystals other than halides to which it gave 4 to 6 eV, HSE06 missed 14 measured band gaps by 0.4 eV on average, nearly always too narrow, and 28 edges of absorption by as much, either way."]}, "run_times": {"this_property": ["HSE06 single point with band energies (8 atoms, 45 k-points, bands at 7 k-points): 12 s on 16 vCPUs (Intel Xeon).", "r²SCAN single point with independent-particle optics (8 atoms, 120 k-points, 60-point k-mesh for the optics, 78 bands, k·p interpolation between the k-points): 61 s on 4 vCPUs (Intel Xeon).", "r²SCAN single point with independent-particle optics (8 atoms, 120 k-points, 1 k-point for the optics, 33 empty bands): 16 s on 4 vCPUs (Intel Xeon).", "Together these used 8.3 vCPU-minutes."]}}